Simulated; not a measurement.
{"formula": "MgNi2O3", "space_group": "Immm", "property": "surface energy and band edges", "of": {"face": "(1 0 3)", "termination": "MgNi2O3, with MgNi2O3 at 2.09 Å beneath it as cut"}, "method": {"name": "r²SCAN+U (U = 2.4 eV on Ni) on a slab, with HSE06 for the band edges that are marked so", "program": "dft", "known_error": "Magnets with a gap are untested, and on ten faces of other crystals ionisation energies were on average 0.8 eV too low in r²SCAN and 0.4 eV off in HSE06, and up to 1.7 and 1.1 too low. No slab in those tests had a U."}, "notes": ["The slab was started in the crystal's magnetic order, and no other was tried at the face.", "The band edges are the crystal's own, and leave out the face's states in the gap.", "The moments are sizes, for each element's outermost atoms, however deep those lie. Each is within a sphere whose radius is about 0.4 of its atom's shortest bond, so a change in that bond at the face changes the value by that alone.", "The cut breaks 15.2 Ni–O (2.09 to 2.10 Å) and 7.6 Mg–O (2.09 Å) bonds per nm², for the two new faces together.", "With a U, the d or f electrons at a face may have several states, and no other was sought.", "The slab is bare and stoichiometric. A learned potential (PET-OMat) chose its cut and starting positions, from which r²SCAN+U relaxed it, with its middle held. A reconstruction may have been missed.", "The remaining notes are on the crystal's structure and ground state.", "In our tests on oxides of divalent Mn or Ni, the gap in r²SCAN with a U was mostly too narrow, by up to 1.8 eV.", "r²SCAN+U can choose the wrong magnetic order, or give one to a crystal that really has none."], "values": {"surface_energy_J_per_m2": 1.12, "ionisation_energy_eV": 5.18, "electron_affinity_eV": 1.46, "ionisation_energy_hse06_eV": 5.68, "electron_affinity_hse06_eV": 0.83, "gap_at_face_eV": 3.15, "empty_surface_states_below_conduction_bottom_eV": 0.56, "tensile_surface_stress_averaged_over_directions_N_per_m": 3.6, "outer_atoms_move_out_from_slab_middle_A": {"Ni": -0.04, "O": 0.0, "Mg": -0.03}, "moment_within_spheres_of_topmost_atoms_μB": {"Ni": 1.65}, "their_moment_within_spheres_in_the_crystal_μB": {"Ni": 1.67}}, "structure": {"cell": {"a": 2.97, "b": 4.188, "c": 8.854}, "sites": [["Mg", "2a", 0, 0, 0], ["Ni", "4i", 0, 0, 0.3326], ["O", "2d", 0.5, 0, 0.5], ["O", "4j", 0.5, 0, 0.166]], "relaxed_in": "r²SCAN+U (U = 2.4 eV on Ni)", "starting_structure": "a calculated one from the Open Quantum Materials Database", "slab": {"atoms": 96, "thickness_A": 16.7, "surface_cell": {"a": 6.62, "b": 8.38, "gamma": 71.6}}}, "ground_state": {"method": "r²SCAN+U", "program": "dft", "energy_above_hull_meV_per_atom": 3, "magnetic_order": "antiferromagnetic"}, "run_times": {"this_property": ["The learned potential PET-OMat, first guess at the structure, which DFT may not use (12 atoms): 10 s on 4 vCPUs (AMD EPYC).", "The learned potential PET-OMat, screening and relaxations of candidate slabs, 3 runs (at most 96 atoms): from 23 s (1 face) to 2.4 min (14 faces) on 16 vCPUs, summing to 3.5 min.", "r²SCAN+U relaxation in a fixed cell, 6 runs (spin-polarised, cell with vacuum): from 30 s to 58 s (both of those: 60 atoms, 6 k-points, 4 steps) on 16 vCPUs, summing to 4.3 min.", "r²SCAN+U single point, 2 runs (spin-polarised): 13 s (12 atoms, 108 k-points) and 3.7 min (60 atoms, 14 k-points, cell with vacuum) on 4 vCPUs.", "r²SCAN+U single point, 8 runs (spin-polarised, cell with vacuum): from 15 s (60 atoms, 5 k-points) to 87 s (96 atoms, 14 k-points) on 16 vCPUs, summing to 5.3 min.", "r²SCAN+U single point, 2 runs (12 atoms, spin-polarised): 16 s (144 k-points) and 37 s (168 k-points) on 4 vCPUs (Intel Xeon).", "r²SCAN+U single point with band energies, 3 runs (spin-polarised, cell with vacuum): from 97 s (72 atoms, 12 k-points, bands at 29 k-points) to 3.0 min (96 atoms, 14 k-points, bands at 27 k-points) on 16 vCPUs (AMD EPYC), summing to 6.7 min.", "r²SCAN+U single point with band energies, 2 runs (12 atoms, bands at 1 k-point, spin-polarised): 9 s (54 k-points) and 12 s (100 k-points) on 4 vCPUs (AMD EPYC).", "HSE06 single point with band energies (12 atoms, 54 k-points, bands at 7 k-points, spin-polarised): 16 s on 16 vCPUs (AMD EPYC).", "HSE06 single point, 3 runs (spin-polarised, cell with vacuum): from 2.1 min (60 atoms, 4 k-points) to 2.9 min (60 atoms, 5 k-points) on 16 vCPUs (AMD EPYC), summing to 7.6 min.", "Together these used 7.8 vCPU-hours.", "These runs were for 3 cuts of its faces together."]}}